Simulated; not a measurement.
{"formula": "MgI2·8H2O", "space_group": "Cmce", "property": "Bader charges", "method": {"name": "r²SCAN+rVV10, with Bader's analysis of the density", "program": "our DFT code", "known_error": "In our tests on over 100 crystals, our DFT code's and VASP's mean charges of an element differed by 0.01 e in the median, and by about 0.3 e at most, in perchlorates, where our DFT code's match a calculation with all the electrons."}, "notes": ["Sites are numbered by element in the order of the structure's list, and are given only where an element's atoms differ by 0.05 e or more.", "A Bader charge is not an oxidation state: in a salt it's usually smaller, and in an alloy it also counts how the atoms share the space.", "Our own script averages the atoms' charges, and gives any maximum of the density on a bond between two like atoms of a non-metal or metalloid to those atoms.", "The values leave out spin–orbit coupling.", "The remaining notes are on the crystal's structure and ground state.", "In a crystal of molecules, the gap in r²SCAN+rVV10 was typically 35 to 45% narrower than by G₀W₀ in our tests.", "With spin–orbit coupling a gap in r²SCAN+rVV10 is usually too narrow, so it needn't be nearer the real one than the gap without."], "values": {"mean_charges_e": {"Mg": 1.78, "O": -1.27, "H": 0.61, "I": -0.69}, "charges_of_unlike_sites_e": {"O1": -1.27, "O2": -1.22, "O3": -1.31, "O4": -1.28}, "mean_basin_volumes_Å3": {"Mg": 4.5, "O": 19.0, "H": 2.4, "I": 54.7}}, "structure": {"cell": {"a": 8.232, "b": 16.072, "c": 9.373}, "sites": [["Mg", "4a", 0, 0, 0], ["O", "8d", 0.2514, 0, 0], ["O", "8e", 0.25, 0.1524, 0.25], ["O", "8f", 0, 0.0437, 0.205], ["O", "8f", 0, 0.1182, 0.9211], ["H", "8f", 0, 0.1307, 0.8193], ["H", "8f", 0, 0.1717, 0.9698], ["H", "16g", 0.0939, 0.0791, 0.226], ["H", "16g", 0.1788, 0.0461, 0.5276], ["H", "16g", 0.2218, 0.1885, 0.3292], ["I", "8f", 0, 0.1801, 0.5637]], "relaxed_in": "r²SCAN+rVV10", "starting_structure": "a calculated one from the Materials Project"}, "ground_state": {"method": "r²SCAN+rVV10", "program": "our DFT code", "energy_above_hull_meV_per_atom": 3, "magnetic_order": "none"}, "run_times": {"this_property": ["Our DFT code, r²SCAN+rVV10 single point with Bader charges (54 atoms, 72 k-points): 25 s on 16 vCPUs (AMD EPYC)."]}}